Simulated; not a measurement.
{"formula": "CsTl2NpCl8", "space_group": "P-1", "property": "band gap", "method": {"name": "HSE06, without phonons or spin–orbit coupling", "program": "dft", "known_error": "We have no test on such magnets, and in our tests on four magnetic dioxides of actinides HSE06 missed the measured gap by 0.3 eV on average."}, "notes": ["Whether the gap is direct is judged in the zone of the magnetic cell, which is twice as large as the crystal's primitive cell and folds its bands.", "Spin–orbit coupling, which is left out, may narrow or close this gap.", "In our tests on 202 insulators with thallium, it took 0.15 eV off the gap in the median, and up to 1.0.", "HSE06 with spin–orbit coupling isn't set up here for magnets.", "The remaining notes are on the crystal's structure and ground state.", "A partly filled 5f shell has several states in r²SCAN, and a calculation can end in one that is up to 0.1 eV per atom above the lowest, with another gap and another ranking of the magnetic orders.", "The ground state's moments on neptunium are the spins alone, without the orbital moments that spin–orbit coupling brings. The real moments on neptunium, and their order, may be quite different, or they may vanish.", "r²SCAN+rVV10 can give a metal moments that are too large, or that the real one lacks, and can choose the wrong order."], "caution": "The crystal's structure or ground state is in some doubt; see the notes after the results.", "values": {"band_gap_eV": 0.57, "gap_type": "direct", "least_direct_gap_eV": 0.57, "band_gap_with_spin_orbit_eV": null}, "structure": {"cell": {"a": 5.877, "b": 7.11, "c": 9.727, "alpha": 90.39, "beta": 90.51, "gamma": 111.07}, "sites": [["Cs", "1a", 0, 0, 0], ["Tl", "2i", 0.4981, 0.5016, 0.7652], ["Np", "1b", 0, 0, 0.5], ["Cl", "2i", 0.0406, 0.7633, 0.3034], ["Cl", "2i", 0.0474, 0.7662, 0.6941], ["Cl", "2i", 0.4566, 0.2309, 0.5025], ["Cl", "2i", 0.3817, 0.6938, 0.0022]], "relaxed_in": "r²SCAN+rVV10", "starting_structure": "a calculated one from the Alexandria database"}, "ground_state": {"method": "r²SCAN+rVV10", "program": "dft", "energy_above_hull_meV_per_atom": 123, "band_gap_eV": 0.0, "band_gap_with_spin_orbit_eV": 0.0, "magnetic_order": "antiferromagnetic"}, "notes_on_the_results": {"notes": ["The structure was relaxed as a metal's, since r²SCAN+rVV10 leaves it no gap.", "The remaining notes are on the crystal's structure and ground state.", "Against the structure on which the magnetic orders were first compared, the lowest one's relaxation strains the crystal by up to 3.1% and shifts atoms by up to 0.14 Å.", "r²SCAN puts the filled 5f levels of neptunium too high and the empty ones too low, which can close a gap. Such salts are usually insulators, so the real crystal may well have a gap.", "Spin–orbit coupling takes the ground state's density of states at the Fermi level from 0.25 to 0.51 per eV per atom. So large a change may come from a sharp peak, and is then unreliable."]}, "run_times": {"this_property": ["HSE06 single point with band energies, 3 runs (24 atoms, 12 k-points, spin-polarised): from 9.8 min (bands at 10 k-points) to 28 min (bands at 7 k-points) on 32 vCPUs (Intel Xeon), summing to 62 min.", "PBEsol+U single point, 2 runs (24 atoms, 4 k-points, spin-polarised): 25 to 88 s each on 4 vCPUs (Intel Xeon).", "PBEsol+U single point (24 atoms, 4 k-points, spin-polarised): 40 s on 16 vCPUs (Intel Xeon).", "PBEsol+U search for the lowest filling of the orbitals (24 atoms, 4 k-points, spin-polarised, light settings): 7.0 min on 4 vCPUs (Intel Xeon).", "Together these used 34 vCPU-hours."]}}